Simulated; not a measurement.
{"formula": "Cs2NaNdI6", "space_group": "Fm-3m", "property": "band gap", "method": {"name": "HSE06, without phonons or spin–orbit coupling, but for the values that name the coupling", "program": "our DFT code"}, "notes": ["Real 4f levels can lie within the gap, and absorb light below it.", "The remaining notes are on the crystal's structure and ground state.", "Nd is calculated as trivalent, with its 4f electrons held in the core, so their moment and levels are left out. Its PAW file is pslibrary's, regenerated with an added f projector that was set by agreement with VASP.", "The ground state's values with spin–orbit coupling are our DFT code's without it, plus the changes that VASP finds in r²SCAN, since our DFT code can't add it with our PAW files that hold 4f electrons in the core."], "caution": "The crystal's structure or ground state is in some doubt; see the notes after the results.", "structure": {"cell": {"a": 12.265}, "sites": [["Cs", "8c", 0.25, 0.25, 0.25], ["Na", "4a", 0, 0, 0], ["Nd", "4b", 0.5, 0.5, 0.5], ["I", "24e", 0.2492, 0, 0]], "relaxed_in": "r²SCAN+rVV10", "starting_structure": "a guess, made by putting other elements into another crystal's structure, and relaxing or resizing it with learned potentials"}, "values": {"band_gap_eV": 4.03, "gap_type": "direct", "valence_top_at": "Γ", "conduction_bottom_at": "Γ", "least_direct_gap_eV": 4.03, "band_gap_with_spin_orbit_eV": 3.79, "least_direct_gap_with_spin_orbit_eV": 3.79}, "ground_state": {"method": "r²SCAN+rVV10", "program": "our DFT code", "energy_above_hull_meV_per_atom": 27, "band_gap_eV": 3.46, "band_gap_with_spin_orbit_eV": 3.22, "magnetic_order_without_4f_moments": "none"}, "notes_on_the_results": {"notes": ["The gap with spin–orbit coupling is HSE06's, less the 0.24 eV that the coupling takes from the gap in VASP's r²SCAN on this structure. That is only an estimate, and may be too wide, since VASP's band edges weren't searched for. The least direct gap with it is estimated in the same way. The coupling can't be added in our DFT code, since our PAW files with 4f electrons in the core are only scalar-relativistic.", "The remaining notes are on the crystal's structure and ground state.", "The ground state's band edges weren't searched for again with spin–orbit coupling, so its gap with that may be too wide."], "on_the_method": {"known_error": "In our tests on ten ionic halides to which it gave 4 to 6 eV, HSE06 was 1.1 to 2.6 eV narrower than the measured band gap."}}, "run_times": {"this_property": ["Our DFT code, HSE06 single point with band energies (10 atoms, 16 k-points, bands at 2 k-points): 75 s on 16 vCPUs (Intel Xeon)."]}}